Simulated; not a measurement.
{"formula": "InCrBr3", "space_group": "P2_1/c", "property": "band gap and magnetic moments under pressure", "method": {"name": "r²SCAN+U+rVV10 (U = 1 eV on Cr), from cells of slightly less and more volume with the shape and atoms relaxed, at 0 K", "program": "dft", "known_error": "In our tests of r²SCAN on nine mostly stiff crystals without moments, the gap's dE/d ln V was on average 1.0 eV from the measured one and its dE/dP 7 meV per GPa, though a soft crystal's error per GPa can be many times that, and those tests say nothing of a magnet's slopes."}, "notes": ["The remaining notes are on the crystal's structure and ground state.", "In our tests on five chlorides and bromides, the gap in r²SCAN with a U was up to 1.5 eV too narrow.", "r²SCAN+U+rVV10 can choose the wrong magnetic order, or give one to a crystal that really has none."], "values": {"gap_slope_with_pressure_meV_per_GPa": -152, "gap_slope_with_log_volume_eV": 2.89, "least_direct_gap_slope_with_log_volume_eV": 2.83, "log_moment_slope_with_log_volume": 0.08, "hydrostatic_bulk_modulus_GPa": 19.1}, "structure": {"cell": {"a": 4.093, "b": 14.854, "c": 9.329, "beta": 94.19}, "sites": [["In", "4e", 0.2374, 0.169, 0.4625], ["Cr", "4e", 0.2395, 0.5512, 0.6588], ["Br", "4e", 0.208, 0.1027, 0.0321], ["Br", "4e", 0.2578, 0.7051, 0.7744], ["Br", "4e", 0.2925, 0.5064, 0.1702]], "relaxed_in": "r²SCAN+U+rVV10 (U = 1 eV on Cr)", "starting_structure": "a calculated one from the Materials Project"}, "ground_state": {"method": "r²SCAN+U+rVV10", "program": "dft", "energy_above_hull_meV_per_atom": 3, "band_gap_eV": 1.4, "magnetic_order": "antiferromagnetic"}, "notes_on_the_results": {"notes": ["With 2% less and more volume (steps of 0.02 in ln V), and the shape and atoms relaxed, in the same magnetic order, the pressure changes by +0.42 and −0.34 GPa, which is a bulk modulus of 19.1 GPa. Each 1% of volume changes a by 0.30%, b by 0.31% and c by 0.41%, and the angles too.", "The r²SCAN+U+rVV10 gap changes by −59 meV when squeezed and by +57 meV when stretched, so dE/d ln V is 2.89 eV and dE/dP is −151.7 meV per GPa.", "The least direct gap changes by −57 meV when squeezed and by +56 meV when stretched, so its dE/d ln V is 2.83 eV and its dE/dP is −148.5 meV per GPa.", "The integral of the spin density's size, which is 0.85 μB per atom, changes by −0.17% when squeezed and by +0.16% when stretched, so d ln m/d ln V is 0.08."]}, "run_times": {"this_property": ["r²SCAN+U+rVV10 relaxation in a fixed cell, 9 runs (40 atoms, 40 k-points, spin-polarised): from 67 s (3 steps) to 2.1 min (6 steps) on 16 vCPUs (AMD EPYC), summing to 15 min.", "r²SCAN+U+rVV10 single point with band energies, 3 runs (40 atoms, 40 k-points, bands at 41 k-points, spin-polarised): 83 s to 1.7 min each on 16 vCPUs (AMD EPYC), summing to 4.5 min.", "Together these used 5.2 vCPU-hours."]}}